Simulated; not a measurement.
{"formula": "LiGeNbO5", "space_group": "Pnma", "property": "Seebeck coefficient against doping and temperature", "of": {"carriers": "electrons"}, "method": {"name": "Boltzmann equation at a constant relaxation time, on r²SCAN's bands with spin–orbit coupling", "program": "The DFT code and BoltzTraP2 26.3.1", "known_error": "In our only tests with gaps over 1 eV in r²SCAN, on three oxides and TiCoSb, whose gaps reach 2.2 eV, it fell short of all 14 measured coefficients, typically by a third."}, "notes": ["BoltzTraP2 interpolated the bands from 111 k-points that symmetry leaves distinct, and misses further points near the edges by about 2 meV.", "Each mass is that of one parabolic band with as many electrons and the same conductivity or Seebeck coefficient.", "While one sign of carrier conducts, the coefficient depends on how the relaxation time changes with energy, and not on its length. The second set of values has scattering in proportion to the density of states, which in doped crystals missed measurements by more, nearly always falling short, and sometimes had the wrong sign.", "Doping only moves the Fermi level in the static crystal's bands, which is crude at 10²¹ per cm³. Phonon drag and polarons are left out, and whether the crystal can be so doped or so heated isn't calculated.", "The remaining notes are on the crystal's structure and ground state.", "In a wide-gap oxide of Ti, V, Nb, Ta, Mo or W, the gap in r²SCAN is typically 0 to 15% below the measured edge of absorption, by our tests."], "caution": "Some of these results are doubtful; see the notes after them.", "values": {"net_doping_per_cm3": [1e+18, 1e+19, 1e+20, 1e+21], "seebeck_coefficient_microvolt_per_K": {"300 K": [-697, -498, -300, -109], "600 K": [-777, -578, -381, -191], "900 K": [-825, -626, -428, -234]}, "seebeck_coefficient_with_scattering_by_density_of_states_microvolt_per_K": {"300 K": [-671, -472, -274, -72], "600 K": [-744, -546, -348, -159], "900 K": [-814, -616, -418, -231]}, "seebeck_coefficient_by_axis_microvolt_per_K": {"a": {"300 K": [-688, -489, -290, -91], "600 K": [-736, -538, -339, -138], "900 K": [-768, -570, -371, -171]}, "b": {"300 K": [-701, -503, -305, -118], "600 K": [-793, -595, -398, -210], "900 K": [-842, -643, -445, -251]}, "c": {"300 K": [-789, -592, -398, -212], "600 K": [-868, -670, -471, -270], "900 K": [-884, -686, -487, -285]}}, "conductivity_over_relaxation_time_1e18_per_ohm_m_s": {"300 K": [0.01, 0.1, 0.99, 8.3], "600 K": [0.0069, 0.069, 0.68, 6.1], "900 K": [0.0054, 0.054, 0.54, 5.0]}, "conductivity_over_relaxation_time_by_axis_1e18_per_ohm_m_s": {"a": {"300 K": [0.011, 0.11, 1.1, 8.8], "600 K": [0.0064, 0.063, 0.62, 5.0], "900 K": [0.0039, 0.039, 0.38, 3.3]}, "b": {"300 K": [0.019, 0.19, 1.9, 16], "600 K": [0.014, 0.14, 1.4, 13], "900 K": [0.012, 0.12, 1.2, 11]}, "c": {"300 K": [0.00015, 0.0015, 0.015, 0.2], "600 K": [0.00023, 0.0023, 0.023, 0.25], "900 K": [0.00025, 0.0025, 0.026, 0.26]}}, "fermi_level_above_the_conduction_band_bottom_eV": {"300 K": [-0.16, -0.1, -0.04, 0.04], "600 K": [-0.37, -0.25, -0.13, 0.0], "900 K": [-0.6, -0.42, -0.24, -0.05]}, "conductivity_mass_in_electron_masses": {"300 K": [2.8, 2.8, 2.8, 3.4], "600 K": [4.1, 4.1, 4.1, 4.6], "900 K": [5.2, 5.2, 5.3, 5.6]}, "seebeck_mass_in_electron_masses": {"300 K": [4.8, 4.8, 4.7, 4.0], "600 K": [4.5, 4.5, 4.5, 4.4], "900 K": [4.3, 4.3, 4.3, 4.3]}, "highest_power_factor_over_relaxation_time_1e10_W_per_m_K2_s": {"300 K": 12, "600 K": 22, "900 K": 27}, "doping_at_that_power_factor_per_cm3": {"300 K": 4e+20, "600 K": 1e+21, "900 K": 1e+21}, "seebeck_coefficient_at_that_power_factor_microvolt_per_K": {"300 K": -179, "600 K": -191, "900 K": -234}, "gap_of_these_bands_eV": 4.11}, "structure": {"cell": {"a": 7.77, "b": 6.713, "c": 7.519}, "sites": [["Li", "4a", 0, 0, 0], ["Ge", "4c", 0.1304, 0.25, 0.3671], ["Nb", "4c", 0.3381, 0.25, 0.7729], ["O", "4c", 0.1148, 0.25, 0.8369], ["O", "4c", 0.3152, 0.25, 0.4997], ["O", "4c", 0.444, 0.25, 0.0008], ["O", "8d", 0.1245, 0.0399, 0.232]], "relaxed_in": "r²SCAN", "starting_structure": "a measured one from the Crystallography Open Database"}, "ground_state": {"method": "r²SCAN", "program": "dft", "energy_above_hull_meV_per_atom": 5, "magnetic_order": "none"}, "notes_on_the_results": {"notes": ["The bands have a gap of 4.11 eV, against a gap of 4.12 eV without spin–orbit coupling.", "Within 0.3 eV of their bottom, the conduction bands have minima at the zone-boundary point k = (0, 0.5, 0) (one valley, shared by 2 bands), at a point near k = (0, 0.37, 0) (2 valleys, 0.13 eV higher) and at the zone-boundary point k = (0, 0.5, 0.5) (one valley, 0.17 eV higher). Here k is in the reciprocal axes of the conventional cell. Valleys with a barrier of under 15 meV between them count as one.", "The values without an axis are for grains of all orientations side by side. It can conduct under 5% as well along c as it does at best, so the coefficient there is of little use.", "The highest power factor is sought among the dopings of 10¹⁷ to 10²¹ per cm³ that give the coefficient the carriers' own sign, and leave the Fermi level within 0.5 eV of the gap. At 600 and 900 K it is still rising at one of those limits."]}, "run_times": {"this_property": ["r²SCAN+SOC single point with band energies, 2 runs (32 atoms, 36 k-points): 40 s (bands at 26 k-points) and 2.2 min (bands at 125 k-points) on 16 vCPUs (Intel Xeon).", "BoltzTraP2, band interpolation and Boltzmann transport (32 atoms, 32 bands, 111 irreducible k-points): 5 s on 4 vCPUs (AMD EPYC).", "BoltzTraP2, band interpolation and search for valleys (32 atoms, 32 bands, 111 irreducible k-points): 2 s on 4 vCPUs (AMD EPYC).", "Together these used 46 vCPU-minutes."]}}